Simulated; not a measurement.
{"formula": "LuWO4Cl", "space_group": "P-1", "property": "phonon spectrum", "method": {"name": "harmonic phonons by finite displacements in r²SCAN", "program": "The DFT code for the forces and phonopy 4.13 for the interpolation, with our own scripts for the force constants and sums", "known_error": "In our tests of r²SCAN on insulators without moments, the highest optical frequency at Γ, without any longitudinal shift, was typically 1.3% from the measured one (91 crystals) and the entropy at 298 K 1.2% (62), with nine in ten within about 6 and 4%, but one soft polar mode was 30% too low."}, "notes": ["The force constants are from frozen waves at 8 distinct wavevectors, on a superlattice that is at least 11 Å across.", "The LO–TO splitting is from Born charges and ε∞ found by perturbation theory with r²SCAN.", "The optical frequencies at Γ are without the shift of the longitudinal modes.", "The sums over the modes are given whether or not the crystal survives to each temperature, and leave out anharmonicity and thermal expansion.", "An instability between the calculated wavevectors could be missed, as could a weak one to a uniform strain.", "The Debye temperature is that of a Debye spectrum with the same mean frequency, and can lie far from the usual one, which rests on the sound waves.", "The dispersion's lines are in the reciprocal axes of the conventional cell, and run from Γ up to the wave that doubles the primitive cell. A point with * is interpolated, which is least sure for the lowest branches, and can make a real mode imaginary. At ζ = 0 the longitudinal modes have their shift for that direction.", "Wavevectors q are in the reciprocal axes of the conventional cell.", "The values leave out spin–orbit coupling.", "The remaining notes are on the crystal's structure and ground state.", "In a wide-gap oxide of Ti, V, Nb, Ta, Mo or W, the gap in r²SCAN is typically 0 to 15% below the measured edge of absorption, by our tests."], "structure": {"cell": {"a": 5.891, "b": 6.51, "c": 6.862, "alpha": 73.56, "beta": 76.96, "gamma": 70.64}, "sites": [["Lu", "2i", 0.2422, 0.2008, 0.3679], ["W", "2i", 0.3814, 0.3561, 0.7644], ["O", "2i", 0.0909, 0.5218, 0.701], ["O", "2i", 0.3594, 0.252, 0.0319], ["O", "2i", 0.4182, 0.4749, 0.3116], ["O", "2i", 0.4746, 0.1294, 0.6313], ["Cl", "2i", -0.0015, 0.0329, 0.7293]], "relaxed_in": "r²SCAN", "starting_structure": "a calculated one from the Materials Project"}, "values": {"has_imaginary_modes": false, "highest_frequency_cm-1": 1016, "optical_frequencies_at_gamma_cm-1": [62, 78, 87, 87, 92, 100, 115, 120, 127, 145, 151, 167, 167, 182, 200, 200, 216, 226, 226, 232, 232, 270, 298, 299, 326, 329, 344, 360, 374, 413, 421, 748, 800, 839, 844, 868, 910, 993, 1000], "highest_longitudinal_frequency_at_gamma_cm-1": 1008, "frequencies_at_zone_boundary_cm-1": {"q = (0, 0, 1/2)": [38, 47, 57, 71, 82, 83, 87, 89, 103, 114, 137, 144, 151, 152, 162, 165, 166, 190, 191, 214, 220, 224, 232, 249, 303, 309, 312, 324, 324, 340, 365, 365, 415, 436, 756, 803, 840, 842, 862, 969, 1003, 1007], "q = (1/2, 0, 0)": [43, 62, 69, 86, 86, 90, 97, 98, 108, 114, 131, 138, 150, 155, 164, 177, 181, 189, 211, 223, 235, 236, 243, 246, 278, 293, 301, 313, 328, 337, 366, 370, 415, 417, 756, 802, 855, 861, 917, 939, 992, 993], "q = (1/2, 1/2, 0)": [44, 45, 55, 70, 88, 95, 95, 100, 117, 128, 131, 139, 145, 150, 152, 160, 175, 218, 222, 224, 231, 235, 240, 255, 266, 298, 304, 311, 330, 333, 354, 373, 414, 436, 752, 801, 853, 866, 907, 930, 993, 994], "q = (0, 1/2, 1/2)": [46, 62, 68, 71, 80, 94, 100, 109, 115, 119, 131, 138, 147, 149, 160, 172, 174, 186, 187, 194, 213, 230, 240, 247, 300, 302, 318, 319, 342, 344, 358, 374, 413, 417, 751, 839, 841, 851, 874, 932, 993, 1016], "q = (0, 1/2, 0)": [49, 53, 61, 74, 83, 92, 99, 109, 112, 118, 129, 137, 142, 156, 156, 166, 173, 175, 191, 219, 224, 233, 239, 241, 274, 313, 313, 324, 332, 339, 354, 373, 415, 424, 798, 811, 840, 845, 864, 953, 1000, 1003], "q = (1/2, 1/2, 1/2)": [52, 65, 69, 76, 86, 91, 103, 104, 120, 123, 136, 139, 145, 151, 159, 177, 189, 194, 196, 214, 218, 228, 247, 259, 292, 294, 301, 309, 336, 340, 355, 377, 410, 428, 742, 806, 849, 852, 906, 936, 997, 998], "q = (1/2, 0, 1/2)": [58, 73, 75, 79, 84, 90, 95, 99, 124, 134, 138, 143, 144, 155, 162, 162, 177, 194, 196, 211, 220, 236, 244, 261, 292, 302, 305, 305, 333, 339, 362, 363, 418, 421, 752, 807, 852, 853, 916, 935, 996, 1000]}, "dispersion_cm-1": {"(ζ, 0, 0)": {"ζ = 0": [0, 0, 0, 62, 78, 87, 88, 92, 100, 115, 122, 139, 145, 155, 167, 170, 185, 200, 216, 221, 226, 229, 232, 236, 271, 299, 301, 326, 330, 344, 365, 374, 413, 424, 756, 800, 839, 868, 909, 931, 996, 1000], "ζ = 1/4*": [18, 41, 58, 73, 82, 88, 92, 99, 105, 114, 122, 138, 153, 157, 162, 174, 182, 197, 213, 222, 229, 233, 239, 240, 274, 291, 307, 319, 328, 341, 366, 372, 414, 421, 756, 801, 846, 866, 913, 935, 993, 998], "ζ = 1/2": [43, 62, 69, 86, 86, 90, 97, 98, 108, 114, 131, 138, 150, 155, 164, 177, 181, 189, 211, 223, 235, 236, 243, 246, 278, 293, 301, 313, 328, 337, 366, 370, 415, 417, 756, 802, 855, 861, 917, 939, 992, 993]}, "(0, ζ, 0)": {"ζ = 0": [0, 0, 0, 62, 78, 87, 89, 92, 100, 115, 121, 127, 145, 162, 167, 182, 188, 200, 207, 216, 226, 231, 232, 233, 270, 299, 305, 326, 335, 344, 362, 374, 413, 426, 800, 804, 839, 844, 868, 951, 1000, 1003], "ζ = 1/4*": [29, 36, 60, 67, 82, 84, 90, 102, 102, 113, 128, 131, 144, 158, 162, 176, 180, 189, 197, 217, 226, 232, 235, 240, 271, 303, 312, 325, 335, 342, 358, 373, 414, 425, 799, 808, 840, 844, 867, 952, 1000, 1003], "ζ = 1/2": [49, 53, 61, 74, 83, 92, 99, 109, 112, 118, 129, 137, 142, 156, 156, 166, 173, 175, 191, 219, 224, 233, 239, 241, 274, 313, 313, 324, 332, 339, 354, 373, 415, 424, 798, 811, 840, 845, 864, 953, 1000, 1003]}, "(0, 0, ζ)": {"ζ = 0": [0, 0, 0, 62, 78, 87, 87, 92, 100, 115, 123, 128, 145, 153, 167, 167, 200, 200, 206, 216, 226, 230, 232, 240, 282, 299, 303, 326, 333, 344, 361, 374, 413, 436, 756, 800, 839, 844, 868, 976, 1000, 1007], "ζ = 1/4*": [22, 29, 49, 65, 77, 84, 89, 92, 100, 113, 130, 137, 144, 154, 164, 168, 186, 195, 197, 215, 218, 229, 236, 244, 286, 303, 313, 325, 334, 336, 362, 370, 414, 436, 756, 801, 840, 843, 865, 972, 1001, 1007], "ζ = 1/2": [38, 47, 57, 71, 82, 83, 87, 89, 103, 114, 137, 144, 151, 152, 162, 165, 166, 190, 191, 214, 220, 224, 232, 249, 303, 309, 312, 324, 324, 340, 365, 365, 415, 436, 756, 803, 840, 842, 862, 969, 1003, 1007]}}, "density_of_states": {"bin_width_cm-1": 100, "percent_of_modes": [17, 26, 17, 16, 5, 0, 0, 2, 9, 6, 2]}, "mean_frequency_cm-1": 334, "mean_frequency_by_element_cm-1": {"Lu": 125, "W": 206, "O": 459, "Cl": 170}, "debye_temperature_of_the_mean_frequency_K": 640, "widest_gap_cm-1": 300, "branch_groups": [{"branches": 32, "range_cm-1": [0, 377], "kinetic_energy_percent": {"O": 46, "Lu": 19, "Cl": 19, "W": 17}}, {"branches": 2, "range_cm-1": [410, 442], "kinetic_energy_percent": {"O": 95}}, {"branches": 8, "range_cm-1": [742, 1016], "kinetic_energy_percent": {"O": 92}}], "zero_point_energy_meV_per_atom": 62.1, "vibrational_free_energy_meV_per_atom": {"50 K": 62, "100 K": 59, "200 K": 45, "298 K": 23, "600 K": -82, "1000 K": -276}, "vibrational_entropy_J_per_K_mol_atoms": {"50 K": 2.7, "100 K": 8.2, "200 K": 18.0, "298 K": 25.3, "600 K": 40.3, "1000 K": 52.4}, "isochoric_heat_capacity_J_per_K_mol_atoms": {"50 K": 5.1, "100 K": 11.0, "200 K": 16.9, "298 K": 19.6, "600 K": 23.0, "1000 K": 24.2}, "isochoric_specific_heat_at_298_K_J_per_g_K": 0.299, "mean_on_site_force_constant_N_per_m": {"Lu": 198, "W": 1052, "O": 285, "Cl": 71}, "rms_displacement_along_one_axis_at_298_K_Å": {"Lu": 0.082, "W": 0.079, "O": 0.114, "Cl": 0.123}, "rms_displacement_along_one_axis_at_0_K_Å": {"Lu": 0.032, "W": 0.03, "O": 0.063, "Cl": 0.059}, "rms_displacement_by_axis_at_298_K_Å": {"Lu": {"a": 0.079, "b": 0.078, "c": 0.086}, "W": {"a": 0.08, "b": 0.072, "c": 0.082}, "O": {"a": 0.114, "b": 0.108, "c": 0.118}, "Cl": {"a": 0.115, "b": 0.123, "c": 0.105}}}, "ground_state": {"method": "r²SCAN", "program": "dft", "energy_above_hull_meV_per_atom": 0, "magnetic_order": "none"}, "notes_on_the_results": {"notes": ["The zone's boundary is listed only where a wave doubles the cell. The softest mode there has 40% of its kinetic energy on Lu, 35% on W, 13% on O and 12% on Cl."]}, "run_times": {"this_property": ["r²SCAN single point, 43 runs (14 atoms, 4×4×4 k-mesh): 19 to 25 s each on 4 vCPUs (AMD EPYC), summing to 16 min.", "r²SCAN single point, 147 runs (28 atoms, 32 k-points): 12 to 20 s each on 16 vCPUs (AMD EPYC), summing to 41 min.", "r²SCAN DFPT permittivity and Born charges with their ground state (14 atoms, 48 k-points, further k-points of its own for the field's response): 19 s on 16 vCPUs (AMD EPYC).", "phonopy, phonon spectrum and thermal properties from given force constants (14 atoms): 16 s on 4 vCPUs (Intel Xeon).", "phonopy, phonon density of states from given force constants (14 atoms): 7 s on 4 vCPUs (Intel Xeon).", "phonopy, phonon dispersion from given force constants (14 atoms): 2 s on 4 vCPUs (Intel Xeon).", "Together these used 12 vCPU-hours."]}}